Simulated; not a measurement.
{"formula": "PtIn2", "space_group": "Fm-3m", "property": "phonon-limited electrical resistivity", "method": {"name": "Harmonic phonons and their coupling to the electrons by linear response in PBEsol, with spin–orbit coupling, and then the Boltzmann equation, whose result our own script scales to the converged plasma energy", "program": "dft", "known_error": "In our tests on 16 heavy metals it gave 0.6 to 1.3 times the measured resistivities, and typically 0.85 times."}, "notes": ["The mesh of phonons stands for a supercell 14 Å wide. The electrons' smearing of 0.4 eV, with which the phonons were calculated, can hide a weak charge-density wave. For the sums over the Fermi surface, the phonons and their coupling were interpolated onto a much denser mesh.", "The wire is a square one along an edge of the cubic cell, whose walls scatter every electron diffusely. Wires in other directions may differ: in our two tests on cubic metals, they gave up to 7% more in NiAl, and about twice as much in ReO₃.", "In our tests on 19 superconductors, which were without spin–orbit coupling, λ in PBEsol missed the value inferred from experiment by a factor of 1.4 on average.", "It's in PBEsol since the DFT code's linear response in r²SCAN doesn't take spin–orbit coupling."], "caution": "Some of these results are doubtful; see the notes after them.", "structure": {"cell": {"a": 6.404}, "sites": [["Pt", "4a", 0, 0, 0], ["In", "8c", 0.25, 0.25, 0.25]], "relaxed_in": "r²SCAN", "starting_structure": "a measured one from the Crystallography Open Database"}, "values": {"resistivity_300K_microohm_cm": 6.4, "resistivity_rise_300K_percent_per_K": 0.35, "resistivity_77K_microohm_cm": 1.3, "resistivity_of_8nm_wire_along_best_of_three_axes_300K_microohm_cm": 18, "current_weighted_mean_free_path_300K_nm": 16, "drude_lifetime_300K_fs": 14, "electronic_thermal_conductivity_by_wiedemann_franz_300K_W_per_m_K": 120, "plasma_energy_eV": 7.5, "root_mean_square_fermi_speed_1e6_m_per_s": 1.09, "states_of_both_spins_at_fermi_level_per_eV_per_atom": 0.39, "electron_phonon_coupling_lambda": 0.33, "transport_electron_phonon_coupling": 0.3, "phonon_energy_below_which_half_of_the_transport_coupling_lies_meV": 12, "phonon_energy_below_which_half_of_the_resistivity_at_77K_lies_meV": 9.6}, "ground_state": {"method": "r²SCAN", "program": "dft", "energy_above_hull_meV_per_atom": 0, "magnetic_order": "none"}, "notes_on_the_results": {"notes": ["The values aren't for the structure given, but for the one to which it relaxes again in PBEsol without spin–orbit coupling, where its volume is 1.5% smaller.", "In μΩ cm, the resistivity is 1207 times the transport coupling, λ_tr, over the square of the plasma energy in eV, times 0.98 for how fully 300 K excites the phonons, and times 1.00 for the rest: the current favours the states that scatter least, and the bands change within kT of the Fermi level. The rise with temperature and the value at 77 K are by Ziman's formula, which at 77 K lay 10 to 80% above the full Boltzmann equation in our tests.", "The mean free path isn't scaled to the converged plasma energy, and its convergence with the mesh for the Fermi surface wasn't checked. With an eighth of the points on the mesh for the Fermi surface, the resistivity comes out within 1%, and the wire's differs by 2%. The full mesh's density of states is within 3% of the converged one. The phonons' own mesh wasn't refined. The phonons were calculated directly at none of the wavevectors that would double the primitive cell, so an instability there could be missed."]}, "run_times": {"this_property": ["PBEsol single point (3 atoms, 5×5×5 k-mesh): 5 s on 4 vCPUs (AMD EPYC).", "PBEsol relaxation, 2 runs (3 atoms): 5 s (8×8×8 k-mesh, 4 steps) and 10 s (15×15×15 k-mesh, 2 steps) on 4 vCPUs (AMD EPYC).", "PBEsol+SOC DFPT electron–phonon coupling with its ground state, Boltzmann resistivity and Eliashberg equations (3 atoms, 9×9×9 k-mesh, 3×3×3 q-mesh, 26×26×26 fine k- and q-mesh): 13 min on 60 vCPUs (AMD EPYC).", "Together these used 13 vCPU-hours."]}}